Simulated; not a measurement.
{"formula": "Be(OH)2", "space_group": "P2_12_12_1", "property": "piezoelectric response", "method": {"name": "r²SCAN, from the Berry phases and stresses of strained cells, the Born charges and the vibrations at Γ, at 0 K", "program": "dft", "known_error": "In our tests of r²SCAN on three crystals like wurtzite, d₃₃ was 2 to 20% from the measured one, and a soft crystal's coefficients, or those whose electrons' and atoms' parts largely cancel, can be much further off."}, "notes": ["The H nuclei's zero-point motion is left out, and can change the response greatly where a hydrogen bond is short or a group of atoms turns easily.", "The coefficients are the independent ones of one domain, in Voigt's notation, with x along a and y in the plane of a and b. e is for a held strain, and d for a free crystal. Both change sign in the inverted crystal.", "The remaining notes are on the crystal's structure and ground state.", "The gap in r²SCAN is typically 20 to 30% too narrow, by our tests."], "structure": {"cell": {"a": 4.506, "b": 4.632, "c": 6.964}, "sites": [["Be", "4a", 0.0373, 0.1992, 0.1265], ["O", "4a", 0.1573, 0.9059, 0.2274], ["O", "4a", 0.1811, 0.6099, 0.5513], ["H", "4a", 0.1443, 0.0781, 0.7822], ["H", "4a", 0.2277, 0.4067, 0.5701]], "relaxed_in": "r²SCAN", "starting_structure": "a measured one from the Crystallography Open Database"}, "values": {"largest_longitudinal_e_C_per_m2": 0.41, "largest_longitudinal_d_pC_per_N": 4.6, "largest_shear_d_pC_per_N": 13.2, "size_of_hydrostatic_d_pC_per_N": 0.0, "largest_longitudinal_g_mV_m_per_N": 105, "largest_thickness_coupling_k2_percent": 3.1, "largest_shear_thickness_coupling_k2_percent": 8.1, "largest_clamped_film_e31f_C_per_m2": 0.46, "largest_harvesting_figure_GPa": 4.8, "e_C_per_m2": {"e14": 0.34, "e25": 0.26, "e36": 0.46}, "d_pC_per_N": {"d14": 6.5, "d25": 4.2, "d36": 13.2}, "elastic_constants_GPa": {"C11": 105, "C12": 5.3, "C13": 40.1, "C22": 121, "C23": 51.9, "C33": 98.7, "C44": 51.9, "C55": 61.5, "C66": 35.1}}, "ground_state": {"method": "r²SCAN", "program": "dft", "energy_above_hull_meV_per_atom": 0, "magnetic_order": "none"}, "notes_on_the_results": {"notes": ["The longitudinal e is largest in size along (x, y, z) = (0.58, 0.58, 0.58), at +0.41 C/m². Of that, +0.25 comes from the electrons with the atoms held, and +0.16 from the atoms' shifts, to which the vibration at 437 cm⁻¹ (82% O and 13% Be, by kinetic energy) gives +0.15.", "A plate's most nearly longitudinal thickness vibration has a coupling k² of up to 3.1%, with the plate's normal along (x, y, z) = (0.61, 0.61, 0.51). Along it, the static permittivity with the cell held is 4.6, and the stiffness against stretching is 120 GPa. A shear thickness vibration's k² is up to 8.1%, with the normal along (x, y, z) = (0.75, 0.00, 0.66). Its motion is along (x, y, z) = (0.00, 1.00, 0.00), with an e of 0.40 C/m² in size and a stiffness at zero field of 42.5 GPa. The static permittivity along that normal is 4.8.", "In a film that its substrate holds in the plane, the transverse coefficient e₃₁,f, which is the charge on its faces for a stretch in the plane, is up to 0.46 C/m² in size, with the film's normal along c. With that normal, e₃₁,f is −0.46 C/m² for a stretch along (x, y, z) = (0.71, −0.71, 0.00), against +0.46 for one across that. Of the −0.46, −0.21 comes from the electrons with the atoms held, and −0.25 from the atoms' shifts, to which the vibration at 437 cm⁻¹ (82% O and 13% Be, by kinetic energy) gives −0.38. The harvesting figure e₃₁,f²/ε is up to 4.8 GPa, with the normal along c, where the film's relative permittivity is 5.1.", "In size, the largest longitudinal d is 4.6 pC/N, along (x, y, z) = (0.58, 0.58, 0.58). The largest voltage coefficient g of a plate with electrodes on its faces, which is d over the free crystal's permittivity, both along its normal, is 105 mV m/N, along (x, y, z) = (0.59, 0.59, 0.55). The largest shear coefficient of any cut is 13.2 pC/N in size, with the field along c, and the shear in the plane normal to the field. The crystal isn't polar, so an equal pressure on all sides gives no polarisation."]}, "run_times": {"this_property": ["r²SCAN DFPT Γ-point phonons, permittivity and Born charges with their ground state (20 atoms, 72 k-points, further k-points of its own for the field's response): 14 s on 16 vCPUs (AMD EPYC).", "r²SCAN single point with Berry-phase polarisation, 7 runs (20 atoms, 144 k-points): 7 to 23 s each on 4 vCPUs, summing to 95 s.", "Together these used 10 vCPU-minutes."]}}